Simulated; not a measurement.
{"formula": "C18H6F6N2O4", "space_group": "P2_1/c", "property": "doping limits", "method": {"name": "r²SCAN+rVV10 supercells of the charged native defects, at one k-point, corrected for their size, and set against HSE06's band edges", "program": "VASP 6.6.1, with our DFT code for the band edges and the permittivity, and pydefect 0.10.1 for the correction", "known_error": "Where two crystals' limits differed by 0.75 eV or more, the one with the lower value had reached the higher measured carrier density in 26 of 26 p-type pairs, mostly against three oxides, and 36 of 47 n-type ones, and in wide gaps the limits can be too hopeful by 0.7 eV or more."}, "notes": ["A limit is the Fermi level at which the first of these native defects costs nothing, and says nothing of whether a dopant dissolves or is shallow. The growth may be as rich in F as the element is at 0 K, and isn't limited by the hot gas.", "The remaining notes are on the crystal's structure and ground state.", "In a crystal of molecules, the gap in r²SCAN+rVV10 was typically 35 to 45% narrower than by G₀W₀ in our tests."], "caution": "Some of these results are doubtful; see the notes after them.", "structure": {"cell": {"a": 10.365, "b": 4.792, "c": 17.428, "beta": 121.24}, "sites": [["C", "4e", 0.0127, 0.2657, 0.424], ["C", "4e", 0.0526, 0.0513, 0.4866], ["C", "4e", 0.069, 0.5803, 0.3338], ["C", "4e", 0.1128, 0.1434, 0.8987], ["C", "4e", 0.1974, 0.5666, 0.0228], ["C", "4e", 0.256, 0.2344, 0.4349], ["C", "4e", 0.2976, 0.0211, 0.498], ["C", "4e", 0.3082, -0.0113, 0.8496], ["C", "4e", 0.3981, 0.5942, 0.3067], ["H", "4e", 0.0963, 0.6328, 0.6074], ["H", "4e", 0.2331, 0.7328, 0.0715], ["H", "4e", 0.4079, 0.5756, 0.0268], ["O", "4e", 0.0476, 0.2072, 0.2032], ["O", "4e", 0.1799, 0.6586, 0.3147], ["N", "4e", 0.3535, 0.1842, 0.9071], ["F", "4e", 0.3348, 0.0179, 0.7242], ["F", "4e", 0.4004, 0.629, 0.7978], ["F", "4e", 0.4601, 0.4977, 0.6452]], "relaxed_in": "r²SCAN+rVV10", "starting_structure": "a measured one from the Crystallography Open Database"}, "values": {"host_band_gap_eV": 3.39, "p_type_limit_above_valence_band_eV": 1.23, "n_type_limit_below_conduction_band_eV": 0.98, "growth_for_these_limits": "the only one that competing phases leave"}, "ground_state": {"method": "r²SCAN+rVV10", "program": "our DFT code", "energy_above_hull_meV_per_atom": 259, "magnetic_order": "none"}, "notes_on_the_results": {"notes": ["The limits are from vacancies of C, H, O, N and F; interstitial C, H, O, N and F; the antisites C on H, C on O, C on N, C on F, H on C, H on O, H on N, H on F, O on C, O on H, O on N, O on F, N on C, N on H, N on O, N on F, F on C, F on H, F on O and F on N. Of the sites of C, only three were calculated. Net charges are in brackets, with any spin. The elements' usual charges are no guide here, so each is taken with its electrons paired at growing charges of both signs, up to one that is too great for it, and beyond 4 only as far as its ions' full charges lead. Unpaired electrons are tried where one of those states has a level for them. A listed state needn't be the defect's stable one anywhere in the gap, and at a high charge may include carriers that the host traps beside it. A defect that rebuilds its bonds in a way that wasn't calculated may cost less, which would make a limit too hopeful. The supercell has 144 atoms, and its images lie 9.6 Å apart. There, at one mean-value k-point, away from Γ, VASP relaxed 616 defect structures with PBEsol, and then, with r²SCAN+rVV10, each defect's best at each charge that it held. A relaxation stops, often at its first step in the second functional, once it is predicted to gain under 4 meV more in the first or 8 meV in the second, and that gain is counted. One that runs out of steps may have up to 50 meV left. The size correction (after Kumagai and Oba) uses a static permittivity of 3.0 to 4.2 by axis.", "Aligned by the mean electrostatic potential, HSE06's valence-band top lies 0.28 eV below r²SCAN+rVV10's, and its conduction-band bottom 0.36 eV above r²SCAN+rVV10's, whose gap is 2.75 eV with the supercell's settings. The chemical potentials are bounded by the crystal's competing phases, calculated in our DFT code with r²SCAN+rVV10 at 0 K, and by H₂, N₂ and O₂ at 1000 K and 1 bar, with free energies from CODATA and the NIST-JANAF tables. Any lower form of its own formula is ignored. These energies put the crystal 258 meV per atom above its competing phases of other formulas, so it is taken as level with them, which narrows the chemical potentials' range or fixes them. No growth is in equilibrium with so unstable a crystal. Its own atoms' chemical potentials are on average 0.26 eV higher than those that are used, and one element's may be many times that, which could shift a limit either way.", "p-type limit: 1.23 eV, counted from the valence-band top into the gap. With the Fermi level there, N on C (+) costs nothing. This is with chemical potentials, counted from the elements at 0 K, of 0.00 eV for C, −0.89 eV for H, −2.08 eV for O, 0.00 eV for N and −2.54 eV for F, in equilibrium with elemental C, solid CF₄ from the Materials Project, solid CO₂ from the Materials Project and solid NH₄(HF)₃F from the Materials Project. By these energies the crystal can't form from H₂, N₂ and O₂ at 1000 K and 1 bar (−0.71 eV for H, −1.03 eV for N and −1.10 eV for O).", "In that growth, with the Fermi level at the valence-band top, the formation energies, in the order in which the donors would pin it, are −1.23 eV for N on C (+), −0.13 eV for interstitial H (+), 0.12 eV for F on O (+), 0.53 eV for H on O (+), 0.74 eV for O on N (+), 1.01 eV for the N vacancy (+), 1.06 eV for O on H (+), 1.12 eV for interstitial F (+), 1.16 eV for H on C (+), 2.94 eV for O on C (2+), 1.48 eV for N on O (+), 1.55 eV for the F vacancy (+), 1.68 eV for F on C (+), 3.49 eV for interstitial C (2+), 3.93 eV for N on H (2+), 2.20 eV for O on C (+, spin 1/2), 2.24 eV for the H vacancy (+), 4.52 eV for interstitial O (2+), 2.32 eV for interstitial C (+, spin 1/2), 4.71 eV for the C vacancy (2+), 2.36 eV for N on H (+, spin 1/2), 2.55 eV for O on F (+), 2.62 eV for interstitial N (+), 7.97 eV for F on C (3+), 2.77 eV for interstitial O (+, spin 1/2), 3.29 eV for C on N (+), 3.34 eV for the C vacancy (+, spin 1/2), 3.55 eV for C on H (+) and 3.85 eV for C on F (+). Where a defect costs more at a greater charge, by these energies it never takes that charge with the Fermi level in the gap. For a lower form of C on H (+), a lower form of N on H (2+) and F on N (2+) there is only a rough estimate from PBEsol, by which each would pin the Fermi level later. N on C (+) has 1 H at 1.02 Å, where C had 1 H at 1.08 Å.", "n-type limit: 0.98 eV, counted from the conduction-band bottom into the gap. With the Fermi level there, N on O (−) costs nothing. This is in the same growth.", "In that growth, with the Fermi level at the conduction-band bottom, the formation energies, in the order in which the acceptors would pin it, are −0.98 eV for N on O (−), −0.52 eV for C on H (−), −0.44 eV for O on F (−), −0.38 eV for O on H (−), −0.18 eV for H on C (−), −0.10 eV for interstitial F (−), 0.23 eV for interstitial H (−), 0.29 eV for F on H (−, spin 1/2), 0.33 eV for the O vacancy (−, spin 1/2), 0.45 eV for the N vacancy (−), 0.92 eV for the O vacancy (2−), 1.60 eV for F on C (3−), 1.09 eV for F on H (2−), 1.24 eV for the C vacancy (2−), 1.25 eV for N on H (2−), 1.32 eV for interstitial O (2−), 0.68 eV for H on O (−), 0.73 eV for the F vacancy (−), 1.56 eV for F on C (2−, spin 1/2), 0.81 eV for the C vacancy (−, spin 1/2), 0.86 eV for N on C (−), 2.63 eV for the C vacancy (3−, spin 1/2), 2.15 eV for interstitial C (2−), 1.12 eV for F on C (−), 1.25 eV for N on H (−, spin 1/2), 2.70 eV for C on O (2−), 1.49 eV for the H vacancy (−), 1.51 eV for interstitial O (−, spin 1/2), 3.06 eV for N on F (2−), 3.08 eV for O on C (2−), 1.71 eV for O on N (−), 1.80 eV for interstitial N (−), 1.83 eV for C on N (−), 1.84 eV for C on O (−, spin 1/2), 2.02 eV for interstitial C (−, spin 1/2), 2.14 eV for N on F (−, spin 1/2), 2.14 eV for C on F (−), 4.74 eV for F on N (2−), 2.42 eV for F on O (−), 4.90 eV for H on N (2−), 3.54 eV for F on N (−, spin 1/2), 3.58 eV for H on N (−, spin 1/2) and 3.84 eV for O on C (−, spin 1/2). Where a defect costs more at a greater charge, by these energies it never takes that charge with the Fermi level in the gap. For a lower form of N on F (2−) and a lower form of F on C (−) there is only a rough estimate from PBEsol, by which each would pin the Fermi level later. N on O (−) has 2 C at 1.32 to 1.37 Å, where O had 2 C at 1.34 to 1.40 Å.", "HSE06 often falls short in a gap this wide. DD-RSH-CAM, a hybrid whose exact exchange follows the crystal's screening in r²SCAN, puts the band edges 4.8 eV apart, by our DFT code and without spin–orbit coupling. In oxides that is often 0.5 eV or more too wide. With its edges in place of HSE06's, the same defects would give a p-type limit of 1.90 eV and an n-type limit of 1.71 eV. In our tests on four oxides and nitrides, published n-type limits lay within about 0.2 eV of DD-RSH-CAM's, and three p-type ones between the two hybrids'.", "The C vacancy (4+), the C vacancy (3+), the H vacancy (3+), the H vacancy (2+), the O vacancy (2+), the O vacancy (+), the N vacancy (3+), the N vacancy (2+), the F vacancy (3+), the F vacancy (2+), interstitial C (4+), interstitial C (3+), interstitial H (3+), interstitial H (2+), interstitial O (4+), interstitial O (3+), interstitial N (3+), interstitial N (2+), interstitial F (3+), interstitial F (2+), C on H (3+), C on H (2+), C on O (2+), C on O (+), C on N (3+), C on N (2+), C on F (3+), C on F (2+), H on C (3+), H on C (2+), H on O (3+), H on O (2+), H on N (2+), H on N (+), H on F (2+), H on F (+), O on C (4+), O on C (3+), O on H (3+), O on H (2+), O on N (3+), O on N (2+), O on F (3+), O on F (2+), N on C (3+), N on C (2+), N on H (4+), N on H (3+), N on O (3+), N on O (2+), N on F (2+), N on F (+), F on C (2+), F on H (2+), F on H (+), F on O (3+), F on O (2+), F on N (4+) and F on N (3+) are left out, since each doesn't hold that charge here, and takes electrons from the valence band or from distant atoms. The C vacancy (4−), the H vacancy (3−), the H vacancy (2−), the O vacancy (4−), the O vacancy (3−), the N vacancy (3−), the N vacancy (2−), the F vacancy (3−), the F vacancy (2−), interstitial C (4−), interstitial H (3−), interstitial H (2−), interstitial O (4−), interstitial O (3−), interstitial N (3−), interstitial N (2−), interstitial F (3−), interstitial F (2−), C on H (3−), C on H (2−), C on O (4−), C on O (3−), C on N (3−), C on N (2−), C on F (3−), C on F (2−), H on C (3−), H on C (2−), H on O (3−), H on O (2−), H on N (4−), H on N (3−), H on F (2−), H on F (−), O on C (4−), O on C (3−), O on H (3−), O on H (2−), O on N (3−), O on N (2−), O on F (3−), O on F (2−), N on C (3−), N on C (2−), N on H (4−), N on H (3−), N on O (3−), N on O (2−), N on F (4−), N on F (3−), F on H (4−), F on H (3−), F on O (3−), F on O (2−), F on N (4−) and F on N (3−) are left out, since each doesn't hold that charge here, and gives electrons to the conduction band or to distant atoms. Whether a defect holds a charge was tested only in PBEsol or r²SCAN, so a state that is left out might be held with the Fermi level between r²SCAN's band edge and HSE06's. One of the runs for each of interstitial F (+) and interstitial F (3+) gave no usable energy, so a cheaper form may have been missed. A hole or an electron in a wide orbital that is made of a band's own states is taken to move with that band's edge from r²SCAN to HSE06. The formation energies above include that change, which is 0.56 eV for the C vacancy (2+), 0.56 eV for the F vacancy (+), 0.56 eV for interstitial C (2+), 0.56 eV for interstitial O (2+), 0.28 eV for interstitial O (+, spin 1/2), 0.56 eV for C on F (+), 0.56 eV for O on F (+), 0.56 eV for N on H (2+), 0.28 eV for N on H (+, spin 1/2), 0.56 eV for N on O (+), 0.56 eV for F on C (3+), 0.72 eV for the C vacancy (3−, spin 1/2), 0.72 eV for H on N (2−), 0.72 eV for N on C (−), 0.72 eV for N on F (2−), 0.72 eV for F on H (2−), 0.36 eV for F on H (−, spin 1/2), 0.72 eV for F on O (−) and 0.72 eV for F on N (2−).", "The remaining notes are on the crystal's structure and ground state.", "Its volume ends 8% smaller than in the measured structure from which it began. The calculation leaves out thermal and zero-point expansion."]}, "run_times": {"this_property": ["Our DFT code, r²SCAN single point, 2 runs (72 atoms): 10 s (16 k-points) and 55 s (48 k-points) on 16 vCPUs.", "Our DFT code, r²SCAN single point with band energies, 4 runs (72 atoms): from 10 s (30 k-points, bands at 4 k-points) to 24 s (16 k-points, bands at 42 k-points) on 16 vCPUs (AMD EPYC), summing to 59 s.", "Our DFT code, HSE06 single point with band energies (72 atoms, 18 k-points, bands at 3 k-points): 6.7 min on 32 vCPUs (Intel Xeon).", "Our DFT code, r²SCAN DFPT Γ-point phonons, permittivity and Born charges with their ground state (72 atoms, 24 k-points, further k-points of its own for the field's response): 10 min on 16 vCPUs (Intel Xeon).", "pydefect, finite-size charge corrections, 688 runs: 2 to 5 s each on 4 vCPUs, summing to 26 min.", "Our DFT code, r²SCAN DFPT permittivity and Born charges with their ground state (72 atoms, 24 k-points, further k-points of its own for the field's response): 29 s on 16 vCPUs (AMD EPYC).", "Our DFT code, RPA@r²SCAN dielectric matrix at one q-point with its ground state (72 atoms, 2 k-points, 3,088 empty bands, 100 eV screening cutoff): 6.0 min on 16 vCPUs (AMD EPYC).", "Our DFT code, DD-RSH-CAM single point (72 atoms, 18 k-points): 6.9 min on 32 vCPUs (Intel Xeon).", "Our DFT code, DD-RSH-CAM's screened stand-in single point with band energies (72 atoms, 18 k-points, bands at 3 k-points): 9.7 min on 32 vCPUs (Intel Xeon).", "Its runs, timed or not, include those on the perfect crystal, and any on an element, but not those behind its hull of competing phases."]}}